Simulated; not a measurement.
{"formula": "Na5Fe3F14", "space_group": "P4/mnc", "property": "orbital make-up of the electronic states", "method": {"name": "r²SCAN+U (U = 2.5 eV on Fe), with Löwdin's projections of the states", "program": "our DFT code", "known_error": "In our tests on eleven compounds of Cr to Ni, VASP's U, which acts on other orbitals than our DFT code's, gave the d states 1 to 9 points more of the valence edge, in one made the lowest empty state another band's, and moved the d states' centre up by up to 0.4 eV and the anion's p down by up to 0.6 in the five where those were compared, while another choice of orbitals often changes a share by 10 to 60% of itself."}, "notes": ["Our DFT code projects the states on free atoms' orbitals, made orthogonal by Löwdin's method, and our own script averages over energy, so counts and shares are approximate.", "A shell's centre is the mean energy of the middle 80% of its filled states, over all its element's atoms, and its marks are the means around their 10% and 90% points. Its count includes its share of the bonds, so a formally empty shell has one too.", "What a shell has below the lowest energy that is counted, as in the 2s bands of N, O and F, is left out, so its count can be short.", "Energies are from the valence-band top, and states are counted down to −12 eV. A shell may have gaps between its marks, so its centre is a mean and needn't be a level. Weight in a distant band can pull a mark far out, and the centre too.", "The U lowers the filled states of the shell that it acts on and raises the empty ones, so these figures depend on its size.", "The shares of the highest filled and the lowest empty state are means over any states that are degenerate with them. Those within 0.3 eV can differ, since a flatter band nearby can outweigh that state.", "The rest of the states lies in shells that aren't named, such as most elements' outer s, or in no orbital, as between the atoms. Most metals' empty p shells aren't projected on, so their neighbours' counts and shares take in part of that weight.", "The remaining notes are on the crystal's structure and ground state.", "In our tests on five chlorides and bromides, the gap in r²SCAN with a U was up to 1.5 eV too narrow. We have tested no fluoride, whose gap may be several eV too narrow.", "r²SCAN+U can choose the wrong magnetic order, or give one to a crystal that really has none."], "caution": "The crystal's structure or ground state is in some doubt; see the notes after the results.", "values": {"filled_shells": {"Fe 3d": {"electrons_per_atom": 5.5, "centre_eV": -5.23, "lower_mark_eV": -6.7, "upper_mark_eV": -1.4}, "F 2p": {"electrons_per_atom": 5.7, "centre_eV": -2.3, "lower_mark_eV": -4.5, "upper_mark_eV": -1.1}}, "shares_within_0.3_eV_of_the_valence_band_top_percent": {"F 2p": 73, "Fe 3d": 25, "the rest": 2}, "shares_within_0.3_eV_of_the_conduction_band_bottom_percent": {"Fe 3d": 92, "F 2p": 7, "the rest": 1}, "shares_of_the_highest_filled_state_percent": {"F 2p": 74, "Fe 3d": 25, "the rest": 1}, "shares_of_the_lowest_empty_state_percent": {"Fe 3d": 93, "F 2p": 6}, "other_spins_edge_below_the_valence_band_top_eV": 0.21, "other_spins_edge_above_the_conduction_band_bottom_eV": 0.2, "top_and_bottom_have_opposite_spins": false}, "structure": {"cell": {"a": 7.276, "c": 10.432}, "sites": [["Na", "2a", 0, 0, 0], ["Na", "8g", 0.2192, 0.7192, 0.25], ["Fe", "2b", 0, 0, 0.5], ["Fe", "4c", 0, 0.5, 0], ["F", "4e", 0, 0, 0.317], ["F", "8h", 0.2523, 0.593, 0], ["F", "16i", 0.0434, 0.3135, 0.1274]], "relaxed_in": "r²SCAN+U (U = 2.5 eV on Fe)", "starting_structure": "a calculated one from the Materials Project"}, "ground_state": {"method": "r²SCAN+U", "program": "our DFT code", "energy_above_hull_meV_per_atom": 14, "magnetic_order": "ferrimagnetic", "kind_of_order_is_decided_in_this_method": false}, "notes_on_the_results": {"notes": ["The remaining notes are on the crystal's structure and ground state.", "The crystal's relaxation began in space group P4_22_12 with 44 atoms in the primitive cell, and ended within 0.03 Å of the higher symmetry of space group P4/mnc.", "Another structure of this formula, a measured one (COD 1507764) in space group P2_1/c, lies 5 meV per atom below the crystal.", "The magnetic order is undecided, since the lowest states are too close to rank with confidence."]}, "run_times": {"this_property": ["Our DFT code, r²SCAN+U single point with density of states (88 atoms, 48 k-points, 192-point k-mesh for the density of states, spin-polarised): 27 min on 16 vCPUs (AMD EPYC)."]}}